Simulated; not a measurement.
{"formula": "BaI2", "space_group": "Pnma", "property": "relaxed structure and ground state", "method": {"name": "B3LYP", "program": "dft", "in_general": "The crystal is relaxed with density functional theory in a plane-wave PAW code, using B3LYP, a hybrid functional that was fitted to molecules, with a fifth of exact exchange, with spin. DFT starts from a learned potential's guess (PET-MAD or PET-OMat) where that lies near the starting structure, and from the starting structure too where the guess goes far. A few collinear magnetic orders are tried wherever a moment survives, and the relaxation keeps the starting symmetry unless such an order lowers it. All this is at 0 K, for perfectly ordered crystals, without zero-point energy, spin–orbit coupling, a Hubbard U or long-range dispersion forces. Here r²SCAN relaxes each crystal first and searches its magnetic orders. B3LYP then relaxes it again on a coarser k-mesh, and its energy is corrected to the usual mesh by the change that r²SCAN shows between the two. In HSE06, where we tested it, that leaves an error of about 2 meV per atom in an insulator, and up to 20 in a metal. Where both functionals give a crystal no moments and a gap of over 0.15 eV, and r²SCAN shows that the coarser mesh displaces its structure, that is corrected in the same way.", "caveats": ["Spin–orbit coupling, which is left out, may narrow this gap. In our tests on 207 iodides, pooled over methods from PBE and r²SCAN to hybrids and G₀W₀, it took 0.2 eV off the gap in the median, and up to 0.5."]}, "values": {"volume_Å3_per_atom": 47.54, "density_g_per_cm3": 4.55, "formation_energy_eV_per_atom": -2.068, "band_gap_eV": 5.04, "least_direct_gap_eV": 5.04, "magnetic_order": "none"}, "structure": {"cell": {"a": 9.097, "b": 5.607, "c": 11.184}, "sites": [["Ba", "4c", 0.2393, 0.25, 0.096], ["I", "4c", 0.004, 0.25, 0.8438], ["I", "4c", 0.1387, 0.25, 0.4132]], "relaxed_in": "B3LYP", "starting_structure": "a measured one from the Crystallography Open Database", "before_relaxation": {"space_group": "Pnma", "cell": {"a": 8.922, "b": 5.304, "c": 10.695}, "sites": [["Ba", "4c", 0.2366, 0.25, 0.1215], ["I", "4c", 0.029, 0.25, 0.8387], ["I", "4c", 0.1393, 0.25, 0.4265]]}}, "measured": ["Measured at an unlisted temperature: a = 8.922 Å, b = 5.304 Å and c = 10.695 Å (Brackett et al., Journal of Physical Chemistry 67, 2132, 1963; COD 1527184). The relaxed volume is 12.7% larger. In the measured cell, the relaxed fractional coordinates put every atom within 0.28 Å of its measured place."], "notes_on_the_results": {"notes": ["Relaxed BaI₂: space group Pnma, 12 atoms in the primitive cell, 47.54 Å³ per atom, 4.55 g/cm³", "Neighbours: Ba has 7 I at 3.54 to 3.66 Å. I1 has 3 Ba (1 at 3.54 and 2 at 3.63 Å). I2 has 4 Ba (1 at 3.63, 2 at 3.64 and 1 at 3.66 Å).", "Formation energy: −2.068 eV per atom, from bcc Ba (space group Im-3m) and solid I₂ (space group Cmce).", "Magnetism: no moments.", "r²SCAN had relaxed the crystal to 43.21 Å³ per atom.", "Band gap (B3LYP): 5.04 eV, direct, at Γ. Spin–orbit coupling, which is left out, may narrow this gap. In our tests on 207 iodides, pooled over methods from PBE and r²SCAN to hybrids and G₀W₀, it took 0.2 eV off the gap in the median, and up to 0.5. On this structure r²SCAN's gap is 4.10 eV, and direct."]}, "run_times": {"this_calculation": ["r²SCAN single point, 3 runs (12 atoms): from 7 s (8 k-points) to 18 s (72 k-points) on 4 vCPUs (AMD EPYC), summing to 41 s.", "r²SCAN relaxation (12 atoms, 24 k-points, 6 steps): 28 s on 4 vCPUs (AMD EPYC).", "r²SCAN relaxation (12 atoms, 90 k-points, 2 steps): 6 s on 16 vCPUs (AMD EPYC).", "B3LYP relaxation (12 atoms, 8 k-points, 7 steps): 60 s on 16 vCPUs (AMD EPYC).", "r²SCAN single point with band energies (12 atoms, 16 k-points, bands at 42 k-points): 8 s on 16 vCPUs (AMD EPYC).", "r²SCAN single point with band energies (12 atoms, 16 k-points, bands at 5 k-points): 10 s on 4 vCPUs (AMD EPYC).", "B3LYP single point (12 atoms, 8 k-points): 11 s on 16 vCPUs (AMD EPYC).", "Together these used 28 vCPU-minutes."]}}